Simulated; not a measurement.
{"formula": "NbCuZn", "space_group": "I4mm", "property": "optical response and colour of a metal", "method": {"name": "r²SCAN", "program": "dft", "known_error": "In our tests on 21 metals, its reflectance near 633 nm missed the measured one by 4 percentage points in the median, but by 19 to 28 in copper, TiN and AuAl₂, and in an earlier test by 38 in VN."}, "notes": ["The spectrum is that of independent particles, without local fields or spin–orbit coupling. The free electrons' damping isn't calculated, but taken as 0.1 eV. The transitions between bands are smeared by 0.1 eV, and their lifetimes, which would smooth peaks and dips, are left out.", "A reflectance is a flat surface's at normal incidence, and the colour is that of its mirror reflection in daylight. They and ε are means over polarisations. The film is free-standing and has that mean ε, and the sunlight is AM1.5G. The sphere is far smaller than the wavelength, and a value for a range is a mean over photon energy. The dip is the lowest clear local minimum from 390 to 750 nm, and its place is only rough.", "r²SCAN puts the filled d bands of Cu too high, so any transitions from them begin too low, in a true metal by some tenths of an eV.", "The lowest plasmon is taken as the first energy at which ε₁ rises through zero with an ε₂ under 2, or under 5 if that zero is sharp. The strongest peak of energy loss can lie far higher. Over 8 eV ε₁ often grazes zero, so the plasmon can be many eV wide, and another zero could have counted. Its energy hasn't been tested against measurement."], "structure": {"cell": {"a": 2.806, "c": 10.944}, "sites": [["Nb", "2a", 0, 0, 0], ["Cu", "2a", 0, 0, 0.3245], ["Zn", "2a", 0, 0, 0.6823]], "relaxed_in": "r²SCAN", "starting_structure": "a calculated one from the Alexandria database"}, "values": {"unscreened_plasma_energy_of_free_electrons_eV": 5.82, "least_unscreened_plasma_energy_over_polarisations_eV": 4.52, "polarisation_of_plasmon_and_onset": "across c", "lowest_plasmon_eV": 16.21, "interband_onset_eV": null, "reflectance_percent": {"450 nm": 53, "550 nm": 44, "633 nm": 42, "650 nm": 46}, "permittivity_at_633_nm": {"ε1": 0.92, "ε2": 10}, "dip_in_reflectance": {"wavelength_nm": 600, "reflectance_percent": 38}, "interband_ε2": {"0.5 eV": 112, "0.75 eV": 51, "1 eV": 26, "1.25 eV": 17, "1.5 eV": 13, "2 eV": 9.9, "3 eV": 18, "5 eV": 10}, "colour_CIELAB": {"L*": 72, "a*": -1, "b*": -9, "C*": 9}, "sunlight_absorbed_by_an_opaque_piece_percent": 39, "daylight_through_a_10_nm_film_percent": 31, "width_of_hyperbolic_range_eV": 0.0, "absorption_of_a_small_sphere_in_water_um2_per_um3": {"400 to 700 nm": 14, "700 to 1350 nm": 6.4}, "mean_interband_ε2_from_800_to_2500_nm": 37}, "ground_state": {"method": "r²SCAN", "program": "dft", "energy_above_hull_meV_per_atom": 59, "magnetic_order": "none"}, "notes_on_the_results": {"notes": ["The free electrons' plasma energy is 5.82 eV (6.4 across c and 4.5 along c). The plasmon is given for light polarised across c, where the crystal conducts best. That polarisation's ε₁ first rises through zero at 1.98 eV, but with an ε₂ of 9.9 that is too damped to count as a plasmon. The lowest zero that is sharp, or has little loss, is the plasmon at 16.21 eV.", "Up to 8 eV, the mean ε₂ of the transitions between bands has local peaks of 115 at 0.5 eV and 20 at 2.7 eV. For light polarised across c, the ε₂ of the transitions between bands is already over 1 at 0.3 eV, the lowest energy that is looked at, so no onset is given. A clear window, in which it stays under 1 just above the plasmon, is looked for only where the plasmon lies under 5 eV.", "At 633 nm, by axis, ε is −0.80 + 9.8i across c and 4.4 + 11i along c. Depending on the polarisation, it reflects 44% across c and 39% along c, a contrast of 5 points.", "Between 0.5 and 5 eV, a small sphere of it in water absorbs with its most prominent peak at 1.92 eV, where its cross-section for each volume is 18 μm² per μm³ and ε is −2.1 + 9.9i for the polarisation that absorbs most. By 5 eV that cross-section has risen further, to 52. The sphere's plasmon needs ε₁ near −3.5 and a small ε₂.", "From 3.64 eV to 4.35 eV, ε₁ is negative for one polarisation and positive for another, and that is the widest of several such stretches. But to count as hyperbolic it has to be larger in size than ε₂ in both, and no such range is 0.05 eV wide. Within that stretch it comes nearest at 4.12 eV, where ε is −1.6 + 13i across c and 1.6 + 13i along c."]}, "run_times": {"this_property": ["r²SCAN single point with independent-particle optics (3 atoms, 1,600 k-points, 43 bands, k·p interpolation between the k-points): 32 s on 4 vCPUs (AMD EPYC)."]}}